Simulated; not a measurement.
{"formula": "Mg3ZnPo4", "space_group": "P-43m", "property": "orbital make-up of the electronic states", "method": {"name": "r²SCAN+rVV10, with Löwdin's projections of the states", "program": "our DFT code", "known_error": "In our tests on 61 crystals, our DFT code and VASP agreed within 0.05 eV on a centre and 1 point on a share nine times in ten, but another choice of orbitals often changes a share by 10 to 60% of itself, and typically moves a centre by 0.1 eV, or by 0.3 for an early metal's d and 0.7 for a metal's p."}, "notes": ["Our DFT code projects the states on free atoms' orbitals, made orthogonal by Löwdin's method, and our own script averages over energy, so counts and shares are approximate.", "A shell's centre is the mean energy of the middle 80% of its filled states, over all its element's atoms, and its marks are the means around their 10% and 90% points. Its count includes its share of the bonds, so a formally empty shell has one too.", "In our tests against measurement (in arXiv:1505.05245 and arXiv:2007.11150), r²SCAN put the d states of Zn and Cd 1.6 to 3.2 eV too high.", "Energies are from the valence-band top, and states are counted down to −17 eV. A shell may have gaps between its marks, so its centre is a mean and needn't be a level. Weight in a distant band can pull a mark far out, and the centre too.", "The shares of the highest filled and the lowest empty state are means over any states that are degenerate with them. Those within 0.3 eV can differ, since a flatter band nearby can outweigh that state.", "These states are calculated without spin–orbit coupling, which would split Po 6p, and could mix or swap the make-up of the band edges.", "The remaining notes are on the crystal's structure and ground state.", "Nearly all the compounds of Po from which the hull is built are copies of like elements' compounds, so a missing competing phase is likelier than usual.", "The ground state's two gaps alone don't show whether spin–orbit coupling has inverted the bands.", "Without spin–orbit coupling, the gap in r²SCAN+rVV10 of a compound of Pb, Bi or Po can be far wider than the real one, as it is in PbTe and Bi₂Te₃.", "With spin–orbit coupling a gap in r²SCAN+rVV10 is usually too narrow, unless the bands are inverted, so it needn't be nearer the real one than the gap without."], "caution": "Some of these results are doubtful; see the notes after them.", "structure": {"cell": {"a": 6.544}, "sites": [["Mg", "3c", 0, 0.5, 0.5], ["Zn", "1a", 0, 0, 0], ["Po", "4e", 0.2424, 0.2424, 0.2424]], "relaxed_in": "r²SCAN+rVV10", "starting_structure": "a guess, made by putting other elements into another crystal's structure, with its cell estimated from like compounds, by learned potentials and a fit to DFT's volumes"}, "values": {"filled_shells": {"Zn 3d": {"electrons_per_atom": 10.0, "centre_eV": -6.57, "lower_mark_eV": -6.6, "upper_mark_eV": -6.5}, "Po 6p": {"electrons_per_atom": 5.2, "centre_eV": -1.64, "lower_mark_eV": -3.4, "upper_mark_eV": -0.5}}, "shares_within_0.3_eV_of_the_valence_band_top_percent": {"Po 6p": 96, "Zn 3d": 1, "the rest": 3}, "shares_within_0.3_eV_of_the_conduction_band_bottom_percent": {"Po 6p": 12, "the rest": 88}, "shares_of_the_highest_filled_state_percent": {"Po 6p": 97, "Zn 3d": 1, "the rest": 2}, "shares_of_the_lowest_empty_state_percent": {"Po 6p": 4, "the rest": 96}}, "ground_state": {"method": "r²SCAN+rVV10", "program": "our DFT code", "energy_above_hull_meV_per_atom": 14, "magnetic_order": "none"}, "notes_on_the_results": {"notes": ["At the conduction-band bottom the band is so light that few k-points lie near it, so the shares within 0.3 eV of it may be off by 10 points.", "The rest of the states lies in shells that aren't named, such as most elements' outer s, or in no orbital, as between the atoms. At the conduction-band bottom it is so large that the named shells are a poor description. Most metals' empty p shells aren't projected on, so their neighbours' counts and shares take in part of that weight."]}, "run_times": {"this_property": ["Our DFT code, r²SCAN+rVV10 single point with density of states (8 atoms, 4×4×4 k-mesh, 9×9×9 k-mesh for the density of states): 19 s on 16 vCPUs (Intel Xeon)."]}}